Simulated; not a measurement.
{"property": "capture of carriers at a defect's level", "host": "4H-SiC", "formula": "SiC", "space_group": "P6_3mc", "defect": "Mn on a site of Si", "symbol": "Mn_Si", "level": "(0/-1)", "lies_on": "the quasi-cubic site of Si", "series": ["Capture at the levels of Mn_Si in 4H-SiC", "Capture at the (0/-1) level of Mn_Si in 4H-SiC, alone and with a neighbouring defect", "Capture at the (0/-1) level of defects on a site of Si in 4H-SiC", "Capture at the (0/-1) level of Mn on a group-IV site, in several hosts"], "method": "Every value is calculated by DFT, and not measured, in our plane-wave PAW DFT code. Each is under its method's name: the screened hybrid HSE06; DD-r²SCAN, which is r²SCAN with a share of 1/ε∞ = 0.151 of unscreened exact exchange; the middle-range hybrid HISS; or plain r²SCAN, whose gap is too narrow. The cell has 160 sites, on r²SCAN's lattice, with a shifted 2×2×2 k-mesh and smooth cutoffs centred on 390 eV (HSE06 and HISS) and 480 eV (DD-r²SCAN and r²SCAN). Each charge's start came from a search of many sites, shapes and spins in r²SCAN and HSE06. HSE06 relaxed those starts. To find two states that a downhill path joins, one charge's structure is then given the other charge and relaxed. Each method relaxed both states at those spins, and followed each along the line through the minima, with closed shells kept unpolarised. Lower electronic states were searched for at both minima's structures, and not at the other points. The points take a looser SCF tolerance than the default, which moved a test's energy by under 0.2 meV. Where the carrier leaves its orbital on the defect, the difference of the two curves is extended as a straight line. Levels have Kumagai and Oba's correction (Phys. Rev. B 89, 195205), and count from that method's own band edges. The ions beyond the cell are added, as a second vibration that a point charge displaces, to the relaxation energies, Huang–Rhys factors, light, barriers and cross-sections. Cross-sections follow Alkauskas, Yan and Van de Walle (Phys. Rev. B 90, 075202), on each method's anharmonic curves. All take HSE06's electron–phonon coupling with the bands within 26 meV of the edge, uncorrected for the cell's charge, and a point charge's Sommerfeld factor at HSE06's harmonic mean mass. That analysis is by our own code. There is no spin–orbit coupling, dispersion term, vibrational entropy or narrowing of the gap by vibrations.", "lab_check": {"result": "This kind missed most of the marks that were set before it was compared with measurements. Only its levels passed. The figures are HSE06's, mostly for Si, Ge and GaN, and no gate oxide or silicon nitride was checked.", "levels": "Passed in HSE06 and DD-r²SCAN, and missed in the other two. 55 of 57 were found, and missed by 0.13 eV on average (10% of the gap), and by up to 0.67. DD-r²SCAN's missed by 0.13, HISS's by 0.18 and r²SCAN's by 0.28. Differences within a host missed by 0.14 eV, which is 90% of their mean size, though those over 0.2 eV had the right sign in 93% of pairs. The only three in oxides (Ga₂O₃ and ZnO) were all about 0.4 eV too shallow (34 to 71% of their depth). HSE06's gaps of GaN and AlN are 8% too narrow, and the other hybrids' 5 to 16% too wide. Oxides' gaps may be further off.", "relaxation_energies": "Missed. 20 were too large by 0.17 eV on average (53% of the measured mean), as an offset and not a factor, and the other hybrids' were larger still. In GaN about 0.07 eV of that comes from how the measured ones are defined. Changes within a host were good to 28%, and those over 0.1 eV had the right sign in 96% of pairs. Ten phonon energies were 37% too low, largely as they leave out the ions beyond the cell.", "light": "Missed. All 16 energies were too low, by 0.45 eV on average (17%; DD-r²SCAN's missed by 12% and HISS's by 11%) and by up to 1.3 in ZnO, though changes over 0.2 eV within a host all had the right sign. Ten widths in GaN were within 11% on average, but their order was unreliable.", "cross_sections": "Missed badly. 30 of 44 got a value. The 16 that release under three times their relaxation energy were off by a median factor of 10, and by up to 10⁵. The other 14 were off by a median factor of about 6,000, and by up to 10¹⁰ or more, nearly all too low, as were all 7 at attractive centres.", "barriers": "Missed. The cross-sections' own had a value for only 11, which missed by 0.02 eV on average, or as much as their size. Of the 16 classical barriers on the curves, 8 were under 0.1 eV, and the rest were 0.12 to 2.3 eV. So a high barrier or a small cross-section here doesn't show that the real capture is slow."}, "known_error": "A random sample, of 69 levels of 25 defects, was repeated in HSE06 in a cell about twice as large, at one k-point. In gaps over 2 eV the levels moved by 0.3% of the gap on average, the relaxation energies by 1.5% of their mean and the barriers by 5% of theirs. In narrower gaps those were 1.3%, 7% and 27%, the last mostly in a few cases. Cross-sections typically moved under twofold, but at worst by over 10⁵ (in Ge). By the later, fuller set of those repeats, about one in nine distances between the minima, and one in seven Huang–Rhys factors, moved by 10% or more. Searching 26 crossings in all coordinates changed their barriers by about 20% of their mean, and lowered 5 by over 0.1 eV. In a small cell, VASP's HSE06 repeated 172 sums of the two relaxation energies to 0.3% of their mean in the wider gaps, and to 0.5% in the narrower. In one more it ended in another electronic state, and was 55% higher. A barrier that rests on an extended curve is rough. Searching 47 defects again, with three times the random moves, found a state that was over 0.1 eV lower at 5 of their 154 stable charges (3%), all in oxides.", "definitions": "Q is the mass-weighted distance along the straight line from the higher charge's minimum (x = 0) to the lower's (x = 1). A charge's relaxation energy is its energy at the other's structure above its own minimum. Its phonon energy is from the cell's curvature along Q about that minimum, and its Huang–Rhys factor counts the phonons in its relaxation. A barrier on the curves is the least classical energy at which the two states meet, with the carrier at its band's edge. Tunnelling or a crossing off the line can make a real activation energy far lower, and a repulsive centre's field adds to it. Marcus's is (released − λ)²/4λ, for the mean relaxation energy λ, where the two are within twofold. A capture is inverted if it releases more than the final charge's relaxation energy. Light's energies are vertical ones, between the level and that band's edge. They're given where they lie in the gap and both charges keep the carrier on the defect, and don't show that it glows. A width is at half height, for a Gaussian. It takes one vibration along the line for all those in the cell, and so is narrower than they would give wherever soft and stiff ones both take part. A cross-section is for direct capture by many phonons alone, into one final structure, and is the coefficient over √(3kT/m), with the density-of-states mass. It leaves out capture through excited or hydrogen-like states, other vibrations, Auger capture and light, so a real one can be far larger. The carrier is taken to be in its band, though many oxides trap holes by themselves. A host's atom between the sites, with an empty site beside it, has sometimes just swung aside by about 1 Å, with its bonds whole. A small v is a vacancy.", "notes_with_values_in_HSE06_unless_they_name_another_method": ["Some of these results are doubtful; see the notes after them."], "band_gap_eV": {"HSE06": 3.14, "DD-r²SCAN": 3.5, "HISS": 3.68, "r²SCAN": 2.61}, "level_above_valence_band_eV": {"HSE06": 1.51, "DD-r²SCAN": 1.67, "HISS": 1.61, "r²SCAN": 1.44}, "distance_between_the_minima_u½Å": {"HSE06": 0.68, "DD-r²SCAN": 0.68, "HISS": 0.69, "r²SCAN": 0.71}, "longest_move_of_an_atom_Å": {"HSE06": 0.09, "DD-r²SCAN": 0.08, "HISS": 0.08, "r²SCAN": 0.09}, "part_of_each_relaxation_energy_from_ions_beyond_the_cell_eV": 0.09, "states": [{"charge": 0, "net_spin_μB": 3, "structure_in_HSE06": "One Mn lies on a 4-fold site of Si, with 4 C at 1.96 to 1.99 Å.", "relaxation_energy_eV": {"HSE06": 0.34, "DD-r²SCAN": 0.34, "HISS": 0.34, "r²SCAN": 0.33}, "phonon_energy_meV": {"HSE06": 67, "DD-r²SCAN": 67, "HISS": 66, "r²SCAN": 64}, "Huang_Rhys_factor": {"HSE06": 4.4, "DD-r²SCAN": 4.4, "HISS": 4.5, "r²SCAN": 4.5}}, {"charge": -1, "net_spin_μB": 4, "structure_in_HSE06": "One Mn lies on a 4-fold site of Si, with 4 C at 2.00 to 2.03 Å.", "relaxation_energy_eV": {"HSE06": 0.37, "DD-r²SCAN": 0.37, "HISS": 0.37, "r²SCAN": 0.35}, "phonon_energy_meV": {"HSE06": 71, "DD-r²SCAN": 72, "HISS": 70, "r²SCAN": 66}, "Huang_Rhys_factor": {"HSE06": 4.7, "DD-r²SCAN": 4.7, "HISS": 4.7, "r²SCAN": 4.7}}], "electron_capture": {"reaction": "Mn_Si(0) + e⁻ → Mn_Si(-1)", "centre": "neutral", "energy_released_eV": {"HSE06": 1.63, "DD-r²SCAN": 1.84, "HISS": 2.07, "r²SCAN": 1.16}, "barrier_rests_on_an_extended_curve_in": "HSE06, DD-r²SCAN, HISS and r²SCAN", "Marcus's_barrier_eV": {"HSE06": 1.15, "DD-r²SCAN": 1.54, "HISS": 2.08, "r²SCAN": 0.5}, "emitted_light_eV": {"HSE06": 1.26, "DD-r²SCAN": 1.46, "HISS": 1.7, "r²SCAN": 0.81}, "its_width_at_0_K_eV": {"HSE06": 0.42, "DD-r²SCAN": 0.42, "HISS": 0.42, "r²SCAN": 0.4}, "absorbed_light_that_frees_the_carrier_eV": {"HSE06": 1.96, "DD-r²SCAN": 2.17, "HISS": 2.41, "r²SCAN": 1.49}, "doubts_on_the_cross_section": "In HSE06 the capture releases over three times its relaxation energy, where one vibration gives far too little, and other routes usually take over.", "direct_multiphonon_cross_section_at_300_K_cm²": {"HSE06": 4e-21, "DD-r²SCAN": 1.4e-22, "HISS": 1.4e-24, "r²SCAN": 1.4e-18}, "its_range_among_the_hybrids_in_decades": 3.5, "in_HSE06": {"coupling_eV_per_u½Å": 0.024, "coupling_taken_at": "Mn_Si(-1)", "Sommerfeld_factor_at_300_K": 1.0, "coefficient_at_300_K_cm³_per_s": 8e-14, "cross_section_cm²": {"150 K": 3.2e-21, "450 K": 8.8e-21}, "its_activation_energy_near_300_K_eV": 0.03}}, "hole_capture": {"reaction": "Mn_Si(-1) + h⁺ → Mn_Si(0)", "centre": "attractive", "energy_released_eV": {"HSE06": 1.51, "DD-r²SCAN": 1.67, "HISS": 1.61, "r²SCAN": 1.44}, "barrier_rests_on_an_extended_curve_in": "HSE06, DD-r²SCAN, HISS and r²SCAN", "Marcus's_barrier_eV": {"HSE06": 0.95, "DD-r²SCAN": 1.21, "HISS": 1.12, "r²SCAN": 0.89}, "emitted_light_eV": {"HSE06": 1.18, "DD-r²SCAN": 1.33, "HISS": 1.27, "r²SCAN": 1.12}, "its_width_at_0_K_eV": {"HSE06": 0.38, "DD-r²SCAN": 0.37, "HISS": 0.38}, "absorbed_light_that_frees_the_carrier_eV": {"HSE06": 1.88, "DD-r²SCAN": 2.04, "HISS": 1.98, "r²SCAN": 1.8}, "doubts_on_the_cross_section": "In HSE06 the capture releases over three times its relaxation energy, where one vibration gives far too little, and other routes usually take over. An attractive centre often captures much faster through its hydrogen-like states.", "direct_multiphonon_cross_section_at_300_K_cm²": {"HSE06": 3.7e-19, "DD-r²SCAN": 2.2e-20, "HISS": 8.8e-20, "r²SCAN": 1.2e-18}, "its_range_among_the_hybrids_in_decades": 1.2, "in_HSE06": {"coupling_eV_per_u½Å": 0.046, "coupling_taken_at": "Mn_Si(0)", "Sommerfeld_factor_at_300_K": 13.0, "coefficient_at_300_K_cm³_per_s": 3.4e-12, "cross_section_cm²": {"150 K": 5e-19, "450 K": 5.4e-19}, "its_activation_energy_near_300_K_eV": 0.01}}, "agreement_between_methods": {"the_level_lies": {"in the gap's lower half": "HSE06, DD-r²SCAN and HISS", "in the gap's upper half": "r²SCAN"}, "the_lower_barrier_on_the_curves_is": {"the electron's": "HSE06, DD-r²SCAN and r²SCAN", "the hole's": "HISS"}, "the_electron's_capture_is": {"inverted": "HSE06, DD-r²SCAN, HISS and r²SCAN"}, "the_hole's_capture_is": {"inverted": "HSE06, DD-r²SCAN, HISS and r²SCAN"}, "range_of_λ_among_the_hybrids_as_percent_of_its_mean": 0}, "atoms_in_HSE06": {"orbital_that_takes_the_carrier": "By Löwdin's projections at x = 0.5 and one k-point, which can make like atoms differ, it has 27% on Mn1 (mostly d), 23% on C1 (mostly p) and 21% on C2 (mostly p), and 3% on the half of the atoms that is furthest from the defect.", "columns": "atom | place at x = 0, in Å from the defect's middle | move to x = 1, in Å | moments at x = 0 and 1, in μB | Bader charges likewise", "nearest_atoms": ["Mn1 | 0.00 0.00 0.00 | -0.02 -0.01 0.01 | 3.15 3.64 | 1.30 1.28", "C1 | -1.65 0.89 -0.59 | -0.05 0.07 -0.02 | -0.09 0.04 | -2.45 -2.70", "C2 | -0.06 -1.87 -0.59 | 0.04 -0.07 -0.02 | -0.08 0.04 | -2.46 -2.70", "C3 | -0.03 -0.01 1.97 | 0.01 0.00 0.03 | -0.11 -0.10 | -2.42 -2.49", "C4 | 1.64 0.95 -0.60 | 0.02 0.01 -0.01 | 0.04 0.04 | -2.64 -2.69", "Si2 | 1.52 -2.67 0.05 | -0.01 -0.01 -0.01 | 0.00 0.03 | 2.85 2.88", "Si3 | -1.56 2.66 0.05 | -0.02 0.00 -0.02 | 0.00 0.03 | 2.85 2.88"]}, "curves_in_HSE06": {"columns": "x | Q in u½Å | the cell's energy in eV above its own minimum, of Mn_Si(0) | of Mn_Si(-1). Brackets mark a point that the curve leaves out, as one charge's electrons are changing their state there or before it, and a dash one that wasn't obtained.", "points": ["-3.17 | -2.17 | 2.603 | –", "-2.34 | -1.60 | 1.404 | –", "-1.54 | -1.05 | 0.604 | –", "-0.75 | -0.51 | 0.142 | (0.812)", "0.00 | 0.00 | 0.000 | 0.283", "0.25 | 0.17 | 0.016 | 0.160", "0.50 | 0.34 | 0.062 | 0.071", "0.75 | 0.51 | 0.139 | 0.018", "1.00 | 0.68 | 0.246 | 0.000", "1.70 | 1.16 | (0.613) | 0.141", "2.44 | 1.67 | – | 0.603", "3.20 | 2.18 | – | 1.404", "3.98 | 2.72 | – | 2.605"]}, "host_crystal": {"primitive_cell_Å": ["3.0779 0.0000 0.0000", "-1.5390 2.6655 0.0000", "0.0000 0.0000 10.0772"], "supercell_matrix": [[0, 4, 0], [2, -1, -1], [-5, -2, 0]], "nearest_image_Å": 12.3, "means_over_directions_in_r²SCAN": {"optical_permittivity": 6.64, "static_permittivity": 10.0, "mean_longitudinal_optical_phonon_meV": 121}, "masses_of_one_band_and_valley_in_HSE06": {"electron": {"density_of_states": 0.35, "harmonic_mean": 0.34}, "hole": {"density_of_states": 1.6, "harmonic_mean": 0.68}}}, "notes_on_the_results": {"notes_with_values_in_HSE06_unless_they_name_another_method": ["In r²SCAN the carrier changes its orbital on the defect between the minima. The curves keep to one orbital, so barriers beyond that change are less sure."]}, "run_times": ["HSE06 relaxation and search for lower electronic states in our DFT code (160 atoms): 48 s on one H100.", "HSE06 relaxation and search for lower electronic states in our DFT code, 2 runs (160 atoms): 46 to 53 s each on one H200.", "HSE06 in our DFT code: both charges' relaxations, the points of both curves, and the searches for lower electronic states (160 atoms): 272 s on one H200.", "HSE06 relaxation of the perfect supercell, and band edges in the primitive cell, in our DFT code (160 atoms): 12 s on one H200.", "HSE06 electron–phonon couplings with the band edges in our DFT code (160 atoms): 130 s on one H200.", "DD-r²SCAN in our DFT code: both charges' relaxations, the points of both curves, and the searches for lower electronic states (160 atoms): 446 s on one H200.", "DD-r²SCAN relaxation of the perfect supercell, and band edges in the primitive cell, in our DFT code (160 atoms): 13 s on one H200.", "HISS in our DFT code: both charges' relaxations, the points of both curves, and the searches for lower electronic states (160 atoms): 319 s on one H200.", "HISS relaxation of the perfect supercell, and band edges in the primitive cell, in our DFT code (160 atoms): 33 s on one H200.", "r²SCAN in our DFT code: both charges' relaxations, the points of both curves, and the searches for lower electronic states (160 atoms): 1,535 s on 32 vCPUs (AMD EPYC).", "r²SCAN relaxation of the perfect supercell, and band edges in the primitive cell, in our DFT code (160 atoms): 26 s on 32 vCPUs (AMD EPYC)."]}